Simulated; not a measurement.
{"formula": "Ba2Zn3Bi4", "space_group": "Cmce", "property": "electric field gradients and quadrupole couplings", "method": {"name": "r²SCAN+rVV10", "program": "dft", "known_error": "In our tests on 74 crystals, 83 quadrupole couplings of various elements lay typically 10% from the measured ones, and within 25% four times in five, though small ones can be far off."}, "notes": ["The gradients are for atoms at rest. Vzz is the tensor's principal value of largest size. A coupling is the size of eQVzz/h, for the isotope's tabulated quadrupole moment Q (Stone, IAEA, INDC(NDS)-0833, 2021, and for Bi arXiv:2503.19488). A site's number counts its element's sites in the structure's order. The gradients are calculated with harder PAW data than usual, which can change the gradients at elements other than Bi by about a tenth.", "Spin–orbit coupling is left out, which can move the gradients at and beside Bi. In our tests it moved some heavy elements' by next to nothing, and Bi's in Bi₂Se₃ by over half."], "caution": "Some of these results are doubtful; see the notes after them.", "values": {"sites": {"Ba": {"Vzz_1e21_V_per_m2": -2.19, "asymmetry": 0.1, "isotope": "137Ba", "quadrupole_coupling_size_MHz": 12.5, "highest_NQR_line_MHz": 6.25}, "Zn1": {"Vzz_1e21_V_per_m2": 2.66, "asymmetry": 0.73, "isotope": "67Zn", "quadrupole_coupling_size_MHz": 7.83, "highest_NQR_line_MHz": 2.17}, "Zn2": {"Vzz_1e21_V_per_m2": 5.75, "asymmetry": 0.41, "isotope": "67Zn", "quadrupole_coupling_size_MHz": 17.0, "highest_NQR_line_MHz": 4.93}, "Bi1": {"Vzz_1e21_V_per_m2": 77.4, "asymmetry": 0.24, "Vzz_axis": "at 90° to its shortest bond (to Zn)", "isotope": "209Bi", "quadrupole_coupling_size_MHz": 790, "highest_NQR_line_MHz": 131}, "Bi2": {"Vzz_1e21_V_per_m2": -39.6, "asymmetry": 0.81, "Vzz_axis": "at 90° to its shortest bond (to Zn)", "isotope": "209Bi", "quadrupole_coupling_size_MHz": 404, "highest_NQR_line_MHz": 63.7}}}, "structure": {"cell": {"a": 6.828, "b": 16.814, "c": 9.014}, "sites": [["Ba", "8f", 0, 0.115, 0.4191], ["Zn", "4a", 0, 0, 0], ["Zn", "8e", 0.25, 0.2783, 0.25], ["Bi", "8e", 0.25, 0.4443, 0.25], ["Bi", "8f", 0, 0.1901, 0.0576]], "relaxed_in": "r²SCAN+rVV10", "starting_structure": "a guess, made by putting other elements into another crystal's structure, and relaxing or resizing it with learned potentials"}, "ground_state": {"method": "r²SCAN+rVV10", "program": "dft", "energy_above_hull_meV_per_atom": 53, "magnetic_order": "none"}, "notes_on_the_results": {"notes": ["By Löwdin's projections, Bi1's p orbital along the axis of Vzz holds 1.05 electrons, and the two across it 1.36 each on average; Bi2's p orbital along the axis of Vzz holds 1.39 electrons, and the two across it 1.27 each on average. These counts move charge from anions to cations, so they compare only between sites with like neighbours, and to about 0.03 electron. In our tests such counts followed large changes of a gradient, but not always those of about 10%.", "At Ba, Zn1 and Zn2, a coarser mesh of k-points may change the gradient by up to a quarter, or by 0.04 × 10²¹ V/m² where it is small.", "Where the asymmetry is near 1, Vzz's sign and axis say little."]}, "run_times": {"this_property": ["r²SCAN+rVV10 single point with electric field gradients, 2 runs (18 atoms, 800 eV cutoff): 55 s (162 k-points) and 85 s (384 k-points) on 16 vCPUs (AMD EPYC).", "r²SCAN+rVV10 single point (18 atoms, 162 k-points): 65 s on 16 vCPUs (Intel Xeon).", "Together these used 55 vCPU-minutes."]}}